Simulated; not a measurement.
{"material": "amorphous SiO₂/largely crystalline HfO₂ with an oxide layer of 50% Mg and 50% W", "family": "dipole layers between amorphous silica and largely crystalline hafnia", "design": {"dopant": "Mg", "codopant": "W", "share": 50}, "added_cations_1e14_per_cm2": {"Mg": 3.63, "W": 3.63}, "method": "Learned potentials made this structure. NEP89 quenched the two films, and PET-MAD relaxed them, and then, with every mass set to 25 u, melted the middle of the stack at 5000 K, held it at 3200 K for 4.5 ps, cooled it to 1400 K in 9 ps and then to 100 K, and relaxed it. r²SCAN at 500 eV (PAW, Γ point, dipole correction) then relaxed it for up to 12 steps, towards 0.12 eV/Å. Atoms tagged 0 stayed where the potentials put them, and those tagged 2 moved as one body. The undoped stacks' and crystalline oxides' values were calculated beforehand in the DFT code, with the same PAW files. A threshold shift is the vacuum step of a blank, which is the same stack with a layer of HfO₂, less this stack's.", "check_against_measurements": "This method missed its check: for six elements, differences between mean shifts were 0.32 V off, where 0.25 was allowed and predicting no change gives 0.44. That supports a large change's direction, and not its size. The other quantities are unchecked. No measured shift was compared for W.", "limits": "There is no silicon channel, gate metal or fixed charge, and the layer was put at the interface by hand. The potentials have no explicit long-range electrostatics. PET-MAD's energies favour large dipoles more than r²SCAN's do, so it probably exaggerates differences between layers. The slab's free faces can set its gap. The melt's height is fixed by an assumed volume for each oxide, which the added thickness mostly repeats.", "note": "This is one small glass. Its step scatters from glass to glass by 0.6 to 1.2 V, depending on the layer, so only the mean of many is a prediction. A state's shares are as the DFT code divides it among the atoms, and another division would give other shares.", "zero_of_the_shifts": "The blank only adds HfO₂ to HfO₂, which should shift nothing, yet its vacuum step lies 0.26 ± 0.05 V from that of the stack with no layer, for an unknown cause. So the zero of these shifts is unsure by about that much, and those from the blank were mostly more negative than the measured ones. This layer's mean shift is negative from the blank and positive from the stack with no layer, so the calculation doesn't show which way it moves a threshold.", "threshold_shift_of_all_cells_V": {"mean": -0.218, "standard_error": 0.084, "cells": 128, "mean_from_the_stack_with_no_layer": 0.047}, "r2SCAN": {"vacuum_step_hafnia_less_silica_eV": -1.953, "slab_gap_eV": 3.459, "highest_filled_state_shares": {"Si": 0.0, "O": 0.93, "Hf": 0.06, "Mg": 0.01, "W": 0.0}, "lowest_empty_state_shares": {"Si": 0.01, "O": 0.39, "Hf": 0.04, "Mg": 0.0, "W": 0.56}, "threshold_shift_V": 0.712, "largest_force_left_eV_per_angstrom": 0.271, "dopants": {"Mg": {"effective_coordination_number": 4.04, "oxygen_bond_angstrom": 2.036, "share_of_its_oxygens_on_Si": 0.22, "share_of_its_oxygens_on_Hf": 0.56}, "W": {"effective_coordination_number": 4.42, "oxygen_bond_angstrom": 1.833, "share_of_its_oxygens_on_Si": 0.26, "share_of_its_oxygens_on_Hf": 0.37}}, "Si_O_Si_bridges": 43, "oxygens_on_one_Si": 10, "O_O_bonds": 0}, "structure_from_the_learned_potentials": {"cell_angstrom": [10.5, 10.5, 29.0], "elements": "Si Si O O O O Si Si O Si Si Si O O Si O O O O O Si Si Si O Si Si O O Si Si O Si O O O O O Si Si O O O O O O O O O O O Si O Si O O O Si O O O Si O O O O O O O O Si Si O O O O O Hf Hf Hf O O O Hf O O O O O Hf O Hf O Hf O O O O Hf O O Hf O Hf Hf Hf O O Hf Hf O Hf O O O O O Hf O O O O O Hf Hf Hf O Hf O Hf O O O O O O Hf O O O O O Hf O Hf Mg O Mg O O O W Mg O O W O O O W O O O Mg O O W O O", "tags": "111011101000100000101010100111110001000011100110010010100101111001100101112111111212122221212121122212221112112222121112212121122211112222221121111111111111111111111111", "positions_angstrom": [[1.164, 0.402, 11.78], [8.037, 1.158, 8.992], [1.88, 5.664, 9.369], [2.651, 1.291, 7.031], [2.432, 0.002, 12.725], [8.729, 6.144, 11.373], [3.411, 9.202, 12.555], [8.625, 1.405, 5.922], [6.293, 6.857, 12.024], [2.862, 2.906, 6.962], [1.826, 6.92, 8.315], [10.411, 3.842, 5.872], [1.64, 5.516, 12.59], [6.499, 3.457, 7.195], [7.624, 4.631, 7.239], [4.256, 3.054, 6.04], [7.015, 5.874, 6.415], [8.949, 10.359, 5.499], [4.804, 9.625, 13.27], [7.37, 8.236, 5.374], [9.657, 8.831, 13.019], [3.783, 0.12, 7.069], [2.122, 4.06, 9.579], [3.461, 9.398, 6.038], [7.711, 7.35, 11.394], [7.291, 8.768, 8.58], [8.755, 1.414, 7.565], [6.32, 4.814, 13.803], [6.709, 4.909, 15.361], [7.686, 3.937, 10.121], [1.623, 0.732, 17.803], [2.897, 4.509, 12.471], [2.096, 7.242, 5.168], [6.136, 8.044, 7.69], [7.091, 1.838, 5.436], [2.978, 3.669, 13.872], [9.135, 4.276, 6.785], [0.604, 6.722, 5.656], [6.324, 7.329, 6.226], [3.176, 3.6, 8.42], [0.609, 1.93, 11.75], [10.409, 10.046, 12.304], [7.224, 2.445, 9.564], [7.843, 4.937, 8.803], [9.776, 2.42, 5.29], [7.431, 7.984, 9.94], [1.693, 8.306, 9.13], [1.421, 3.504, 6.455], [3.222, 7.095, 7.491], [9.133, 3.602, 10.895], [3.409, 7.758, 6.013], [8.639, 8.682, 7.621], [5.883, 5.324, 12.32], [4.869, 7.239, 5.504], [3.569, 8.912, 10.964], [10.0, 7.893, 5.391], [8.78, 8.806, 5.972], [1.702, 0.095, 10.264], [7.026, 10.352, 8.828], [6.54, 4.365, 11.178], [10.217, 2.442, 10.479], [4.283, 5.309, 12.285], [0.738, 3.188, 9.441], [5.224, 0.85, 6.844], [3.758, 9.966, 8.53], [9.366, 9.083, 14.622], [2.714, 3.719, 11.051], [0.204, 5.249, 5.035], [0.657, 6.54, 7.273], [2.711, 9.456, 9.681], [5.748, 2.313, 6.323], [9.378, 1.138, 9.954], [2.645, 4.192, 17.686], [9.967, 0.449, 19.287], [7.91, 2.526, 23.959], [3.508, 2.295, 16.007], [5.821, 5.965, 18.266], [3.051, 4.059, 19.792], [3.327, 7.774, 19.629], [4.227, 5.743, 19.478], [1.869, 9.481, 20.286], [2.66, 6.031, 23.953], [8.316, 7.566, 20.109], [10.352, 2.529, 23.902], [1.086, 0.549, 15.076], [7.912, 6.025, 23.954], [2.654, 9.53, 23.957], [10.306, 7.782, 21.945], [9.057, 7.778, 23.532], [0.905, 3.417, 15.758], [6.47, 9.526, 22.432], [6.221, 0.885, 15.031], [9.058, 0.775, 23.534], [1.403, 2.774, 20.159], [7.583, 4.273, 22.143], [9.988, 8.098, 19.224], [9.365, 5.828, 19.982], [3.804, 0.777, 23.532], [5.056, 0.776, 21.947], [7.585, 0.774, 22.146], [0.357, 2.289, 18.52], [5.057, 7.775, 21.945], [3.804, 7.779, 23.529], [3.806, 4.278, 23.534], [0.755, 9.566, 18.621], [4.822, 7.757, 18.156], [5.478, 5.184, 16.384], [1.221, 6.031, 22.426], [6.067, 9.402, 18.504], [7.3, 4.585, 18.249], [6.47, 6.025, 22.431], [7.584, 7.777, 22.144], [5.056, 4.276, 21.949], [10.308, 0.777, 21.946], [4.377, 9.645, 19.588], [10.353, 6.03, 23.899], [0.395, 6.277, 18.7], [10.456, 5.612, 14.532], [9.777, 6.665, 16.971], [2.334, 7.782, 22.138], [2.335, 0.78, 22.141], [1.905, 7.776, 18.245], [6.469, 2.523, 22.432], [8.087, 1.01, 19.906], [1.218, 9.531, 22.427], [6.981, 0.827, 18.296], [9.537, 4.842, 16.131], [10.348, 9.531, 23.902], [1.221, 2.53, 22.429], [2.659, 2.53, 23.958], [9.205, 2.708, 19.582], [9.672, 9.512, 16.967], [7.379, 7.605, 18.253], [2.552, 5.738, 15.335], [5.095, 9.526, 23.9], [9.057, 4.275, 23.53], [5.101, 2.526, 23.906], [5.103, 6.03, 23.905], [7.906, 9.526, 23.965], [2.335, 4.279, 22.143], [6.807, 6.093, 20.33], [8.037, 4.252, 19.981], [10.307, 4.276, 21.944], [8.267, 8.054, 16.16], [2.743, 0.52, 16.178], [4.034, 2.484, 19.766], [7.459, 1.797, 16.365], [1.211, 8.078, 15.475], [4.188, 9.678, 15.987], [7.828, 6.1, 15.604], [5.653, 9.722, 14.946], [10.184, 5.629, 12.416], [7.265, 9.476, 20.23], [0.156, 7.553, 12.971], [2.612, 3.812, 15.813], [1.734, 6.015, 20.227], [6.742, 8.283, 14.64], [6.882, 2.568, 20.431], [9.932, 0.364, 15.638], [2.84, 7.896, 13.351], [6.814, 9.46, 16.636], [8.26, 8.591, 12.294], [3.577, 0.72, 20.38], [10.45, 4.354, 17.932], [9.544, 1.707, 16.888], [1.536, 6.892, 14.293], [8.784, 1.08, 14.552], [7.758, 3.675, 15.725]]}, "structure_after_r2SCAN": {"cell_angstrom": [10.5, 10.5, 29.0], "elements": "Si Si O O O O Si Si O Si Si Si O O Si O O O O O Si Si Si O Si Si O O Si Si O Si O O O O O Si Si O O O O O O O O O O O Si O Si O O O Si O O O Si O O O O O O O O Si Si O O O O O Hf Hf Hf O O O Hf O O O O O Hf O Hf O Hf O O O O Hf O O Hf O Hf Hf Hf O O Hf Hf O Hf O O O O O Hf O O O O O Hf Hf Hf O Hf O Hf O O O O O O Hf O O O O O Hf O Hf Mg O Mg O O O W Mg O O W O O O W O O O Mg O O W O O", "tags": "111011101000100000101010100111110001000011100110010010100101111001100101112111111212122221212121122212221112112222121112212121122211112222221121111111111111111111111111", "positions_angstrom": [[1.256, 0.507, 11.646], [8.033, 1.162, 8.989], [1.901, 5.687, 9.382], [2.651, 1.291, 7.031], [2.543, 0.152, 12.573], [8.75, 6.17, 11.473], [3.42, 9.28, 12.425], [8.625, 1.405, 5.922], [6.32, 7.0, 11.941], [2.862, 2.906, 6.962], [1.826, 6.92, 8.315], [10.411, 3.842, 5.872], [1.687, 5.555, 12.628], [6.499, 3.457, 7.195], [7.624, 4.631, 7.239], [4.256, 3.054, 6.04], [7.015, 5.874, 6.415], [8.949, 10.359, 5.499], [4.884, 9.688, 12.981], [7.37, 8.236, 5.374], [9.761, 8.941, 12.894], [3.783, 0.12, 7.069], [2.135, 4.081, 9.579], [3.461, 9.398, 6.038], [7.783, 7.409, 11.376], [7.291, 8.768, 8.58], [8.755, 1.414, 7.565], [6.189, 5.047, 13.716], [6.721, 5.252, 15.202], [7.666, 3.936, 10.103], [2.073, 1.251, 17.577], [2.981, 4.612, 12.423], [2.096, 7.242, 5.168], [6.136, 8.044, 7.69], [7.091, 1.838, 5.436], [3.306, 3.859, 13.845], [9.135, 4.276, 6.785], [0.604, 6.722, 5.656], [6.324, 7.329, 6.226], [3.176, 3.6, 8.42], [0.621, 1.996, 11.706], [10.565, 10.035, 12.076], [7.204, 2.444, 9.557], [7.843, 4.937, 8.803], [9.776, 2.42, 5.29], [7.541, 7.951, 9.889], [1.624, 8.343, 9.057], [1.421, 3.504, 6.455], [3.222, 7.095, 7.491], [9.109, 3.622, 10.872], [3.409, 7.758, 6.013], [8.639, 8.682, 7.621], [5.86, 5.481, 12.184], [4.869, 7.239, 5.504], [3.466, 8.86, 10.872], [10.0, 7.893, 5.391], [8.78, 8.806, 5.972], [1.747, 0.212, 10.122], [7.026, 10.352, 8.828], [6.536, 4.434, 11.141], [10.205, 2.489, 10.446], [4.269, 5.505, 12.037], [0.733, 3.241, 9.423], [5.224, 0.85, 6.844], [3.758, 9.966, 8.53], [9.484, 9.426, 14.426], [2.71, 3.747, 11.06], [0.204, 5.249, 5.035], [0.657, 6.54, 7.273], [2.658, 9.472, 9.603], [5.748, 2.313, 6.323], [9.382, 1.171, 9.938], [3.158, 4.732, 17.61], [10.321, 1.082, 18.937], [8.199, 3.122, 23.611], [4.353, 2.774, 16.017], [6.083, 6.57, 18.01], [3.437, 4.633, 19.648], [3.616, 8.347, 19.314], [4.554, 6.382, 19.29], [2.157, 10.067, 19.973], [2.949, 6.626, 23.604], [8.61, 8.178, 19.761], [10.641, 3.125, 23.553], [1.266, 0.906, 14.804], [8.201, 6.62, 23.606], [2.942, 10.126, 23.608], [10.594, 8.377, 21.597], [9.346, 8.374, 23.183], [1.738, 3.328, 15.994], [6.759, 10.122, 22.083], [6.256, 1.225, 14.342], [9.346, 1.371, 23.185], [1.734, 3.342, 19.842], [7.872, 4.868, 21.794], [10.282, 8.71, 18.914], [9.699, 6.453, 19.692], [4.093, 1.373, 23.184], [5.345, 1.372, 21.599], [7.874, 1.369, 21.797], [0.805, 2.89, 18.1], [5.345, 8.371, 21.596], [4.093, 8.374, 23.18], [4.095, 4.874, 23.185], [1.061, 10.162, 18.304], [5.1, 8.308, 17.813], [5.531, 5.489, 16.297], [1.509, 6.626, 22.077], [6.34, 10.034, 18.163], [7.835, 5.344, 17.862], [6.759, 6.62, 22.082], [7.873, 8.373, 21.795], [5.345, 4.872, 21.6], [10.596, 1.373, 21.598], [4.668, 10.212, 19.269], [10.642, 6.626, 23.55], [0.698, 6.896, 18.35], [10.566, 5.686, 14.628], [9.737, 7.169, 16.816], [2.623, 8.377, 21.789], [2.624, 1.376, 21.792], [2.203, 8.357, 17.932], [6.758, 3.119, 22.084], [8.43, 1.63, 19.526], [1.506, 10.126, 22.078], [7.276, 1.417, 17.973], [9.394, 5.278, 16.206], [10.637, 10.126, 23.553], [1.51, 3.125, 22.08], [2.948, 3.126, 23.609], [9.529, 3.331, 19.072], [9.846, 10.073, 16.728], [7.586, 8.27, 17.956], [2.817, 6.006, 15.218], [5.384, 10.122, 23.551], [9.346, 4.87, 23.181], [5.39, 3.122, 23.557], [5.392, 6.626, 23.556], [8.194, 10.122, 23.616], [2.624, 4.875, 21.794], [7.121, 6.651, 19.979], [8.438, 4.848, 19.666], [10.596, 4.871, 21.595], [8.352, 8.518, 15.898], [2.995, 1.233, 15.817], [4.392, 3.047, 19.576], [7.429, 2.061, 15.809], [1.208, 8.16, 15.458], [4.297, 10.226, 15.693], [7.795, 6.499, 15.407], [5.71, 10.079, 14.6], [10.238, 5.669, 12.476], [7.559, 10.088, 19.893], [0.167, 7.604, 12.972], [3.265, 4.167, 15.818], [2.01, 6.627, 19.91], [6.744, 8.562, 14.554], [7.255, 3.197, 20.083], [10.107, 0.856, 15.406], [2.828, 8.064, 13.317], [7.028, 10.175, 16.246], [8.344, 8.688, 12.208], [3.767, 1.28, 19.991], [10.869, 4.968, 17.598], [9.917, 2.317, 16.512], [1.59, 6.996, 14.271], [8.843, 1.445, 14.346], [7.76, 4.019, 15.534]]}, "run_times": ["melt and quench of 2 cells with the learned potential PET-MAD, 64 runs (168 atoms): 2,163 to 6,279 s each on 4 vCPUs (AMD EPYC, Intel Xeon).", "r²SCAN relaxation, 128 runs (168 atoms): 108 to 1,215 s each on 16 vCPUs (AMD EPYC, Intel Xeon).", "HSE06 single point, 4 runs (168 atoms): 489 to 774 s each on 16 vCPUs (AMD EPYC)."]}